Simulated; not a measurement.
{"case": "C in place of As at the interface of Al₀.₂₅Ga₀.₇₅As on GaAs(001)", "method": "The results below are calculated by density functional theory, and not measured. Each follows the name of its functional. The learned potential PET-MAD relaxed 71 starting structures. From its lowest and displacements of the best, r²SCAN in our DFT code (PAW, 500 eV, Gaussian smearing of 0.1 eV) relaxed 18 to 0.02 eV/Å on a shifted 3×3 k-mesh, and gave the listed sites' values on 7×7. The cell keeps the clean superlattice's size. HSE06, also in our DFT code, ran on the whole cell at r²SCAN's structures. Its value is its difference from r²SCAN on 2×2, added to r²SCAN's. Taking that on 2×2 with another shift instead moves the energies and shifts that are given by up to 0.01 eV. Band edges are the bulk crystal's in the same functional, placed in the cell by the potential at its atoms. For the lower density, only each region's lowest site, and any undistorted rival of a distorted one, were relaxed again by r²SCAN in a wider cell, with spin where they had it and values on 4×4. The meshes leave a change of under about 0.03 eV between the densities unresolved. A site has spin only where a moment is given. Nothing has spin–orbit coupling.", "check_against_measurements": "Eight partition energies, of B, P and As between Si or Ge and SiGe and of Be and Zn at junctions on GaAs and InP, were compared with values worked out from measured concentrations, after scaling to the measured alloy where that differed. r²SCAN had the preferred side right in all eight and missed them by 0.05 eV (root mean square), and HSE06 by 0.07 eV, against 0.12 eV for guessing no preference. Arsenic was tested only against Ge, and the values on Si are means over two ordered alloys, of which that with 25% Ge gave P no preference. No measurement tested the segregation energies to the interface itself, the shifts, the offsets, any interstitial, any other dopant or host, or any other sort of junction.", "numerical_checks": "In 13 cases at such junctions, r²SCAN single points in VASP came within 0.02 eV of our DFT code's for one segregation energy each and any shift, and a finer k-mesh moved those by up to 0.02 eV. A longer search found no lower site for that energy. In eight more, with Li, Na, Cu, Br, Tl, Pb, Sc and Cd, r²SCAN in VASP came within 0.03 eV.", "limits": "This is one ordered interface at 0 K, with one dopant atom in each cell. It has no steps, dislocations, vacancies, clusters or second phases, which can dominate a real sample, and nothing tests whether so much of the dopant would dissolve.", "interface": "Calculated figures here are r²SCAN's, unless another method is named. The cell is a coherent (001) superlattice of 28 Å of GaAs and 28 Å of Al₀.₂₅Ga₀.₇₅As, in the zinc-blende structure, at r²SCAN's lattice constant of GaAs (a = 5.667 Å). The Al₀.₂₅Ga₀.₇₅As has under 0.1% of strain. The Al₀.₂₅Ga₀.₇₅As is an ordered stand-in for the random alloy, in which every As has one Al and three Ga neighbours. Its cation planes are alternately half Al and pure Ga, and the boundary is taken at the plane of Ga before the first with Al. The atoms and the period were relaxed in r²SCAN from the ideal lattice's sites. No intermixed or stepped interface was tried, and there are no dislocations.", "definitions": "The segregation energy is that of the cell with C on the lowest site found at the interface, less that with it on the lowest found in one side's interior, both in place of As. It is negative where the dopant prefers the interface, which reaches from about 4.5 Å under the boundary to 3.5 Å over it. The boundary is the height at which GaAs, below, meets Al₀.₂₅Ga₀.₇₅As. The energies in sites count from that lowest site at the interface. Every cell is neutral and has one dopant, so in an interior too the dopants form a sheet. Its carriers can pass to the other side, 1 to 2 nm away, so that reference isn't a bulk crystal's at a set Fermi level. The shift is the rise that the dopant gives to the bands of Al₀.₂₅Ga₀.₇₅As against those of GaAs, from the electrostatic potential at each side's deep atoms, followed along its slope to the boundary. Only one of the cell's two interfaces is doped. An offset is the edge of Al₀.₂₅Ga₀.₇₅As less that of GaAs. It wasn't tried in place of Ga or Al or as an interstitial, where it may lie lower.", "dopant_density_in_1e14_per_cm2": 1.56, "segregation_energy_eV": {"from the interior of GaAs": {"r2SCAN": -0.12, "HSE06": -0.11}, "from the interior of Al₀.₂₅Ga₀.₇₅As": {"r2SCAN": -0.04, "HSE06": -0.04}}, "band_offset_shift_eV": {"r2SCAN": null, "HSE06": null}, "lowest_site_at_the_interface": {"relaxed_in": "r2SCAN", "place": "the first atomic layer of Al₀.₂₅Ga₀.₇₅As", "sort": "in place of As", "height_over_the_boundary_A": 1.4, "neighbours": "1 Al at 2.03 Å and 3 Ga at 2.05 Å", "replaces_atom": 81}, "partition_energy_eV": {"inside Al₀.₂₅Ga₀.₇₅As less inside GaAs": {"r2SCAN": -0.08, "HSE06": -0.07}}, "band_offsets_eV": {"r2SCAN": {"clean": {"valence": -0.13, "conduction": 0.21}}, "HSE06": {"clean": {"valence": -0.13, "conduction": 0.19}}}, "at_a_lower_density_in_r2SCAN": {"dopant_density_in_1e14_per_cm2": 0.78, "segregation_energy_eV": {"from the interior of GaAs": -0.12, "from the interior of Al₀.₂₅Ga₀.₇₅As": -0.04}, "band_offset_shift_eV": null, "neighbours_at_the_interface": "1 Al at 2.02 Å and 3 Ga at 2.04 Å"}, "sites": [{"relaxed_in": "r2SCAN", "place": "the interior of GaAs", "sort": "in place of As", "height_over_the_boundary_A": -15.6, "neighbours": "4 Ga at 2.05 Å", "replaces_atom": 33, "counts_as_the_interface": false, "energy_eV": {"r2SCAN": 0.12, "HSE06": 0.11}}, {"relaxed_in": "r2SCAN", "place": "the eighth atomic layer of GaAs", "sort": "in place of As", "height_over_the_boundary_A": -9.9, "neighbours": "4 Ga at 2.05 Å", "replaces_atom": 49, "counts_as_the_interface": false, "energy_eV": {"r2SCAN": 0.12}}, {"relaxed_in": "r2SCAN", "place": "the fourth atomic layer of GaAs", "sort": "in place of As", "height_over_the_boundary_A": -4.3, "neighbours": "4 Ga at 2.05 Å", "replaces_atom": 65, "counts_as_the_interface": true, "energy_eV": {"r2SCAN": 0.14, "HSE06": 0.13}, "band_offset_shift_eV": {"r2SCAN": null, "HSE06": null}}, {"relaxed_in": "r2SCAN", "place": "the second atomic layer of GaAs", "sort": "in place of As", "height_over_the_boundary_A": -1.4, "neighbours": "4 Ga at 2.05 Å", "replaces_atom": 73, "counts_as_the_interface": true, "energy_eV": {"r2SCAN": 0.15}, "band_offset_shift_eV": {"r2SCAN": null}}, {"relaxed_in": "r2SCAN", "place": "the first atomic layer of Al₀.₂₅Ga₀.₇₅As", "sort": "in place of As", "height_over_the_boundary_A": 1.4, "neighbours": "1 Al at 2.03 Å and 3 Ga at 2.05 Å", "replaces_atom": 81, "counts_as_the_interface": true, "energy_eV": {"r2SCAN": 0.0, "HSE06": 0.0}, "band_offset_shift_eV": {"r2SCAN": null, "HSE06": null}}, {"relaxed_in": "r2SCAN", "place": "the interior of Al₀.₂₅Ga₀.₇₅As", "sort": "in place of As", "height_over_the_boundary_A": 12.8, "neighbours": "1 Al at 2.03 Å and 3 Ga at 2.05 Å", "replaces_atom": 113, "counts_as_the_interface": false, "energy_eV": {"r2SCAN": 0.04, "HSE06": 0.04}}], "change_in_an_electrons_potential_energy": {"about": "In r²SCAN, with the dopant on that lowest site: the median over the other atoms in slices of 4 Å, against the deep atoms of GaAs.", "height_over_the_boundary_A": [-26, -22, -18, -14, -10, -6, -1, 2, 6, 10, 14, 18, 22, 26, 28], "eV": [0.0, -0.01, -0.01, 0.0, 0.02, 0.1, 0.29, 0.44, 0.29, 0.14, 0.09, 0.05, 0.03, 0.01, 0.01]}, "why_null": ["For r²SCAN's shift, HSE06's shift, the lower density's shift and a shift in sites: the doped cell has a partly filled band or bent bands, so that the shift depends on where it's read."], "structures": {"about": "Cartesian positions in Å, both relaxed in r²SCAN. The doped one has the lowest site at the interface, and began from PET-MAD's relaxed structure. Atoms count from 1.", "cell": [[8.0147, 0.0, 0.0], [0.0, 8.0147, 0.0], [0.0, 0.0, 56.6979]], "boundary_z": 27.62, "clean": ["As 4.007 2.005 0.701", "As -0.001 6.013 0.701", "As 4.007 6.010 0.701", "As -0.001 2.002 0.701", "Ga -0.001 0.000 2.118", "Ga 4.007 4.007 2.118", "Ga 4.007 0.000 2.116", "Ga 0.000 4.007 2.116", "As 2.004 0.000 3.534", "As 6.011 4.007 3.534", "As 6.010 0.000 3.534", "As 2.003 4.007 3.534", "Ga 2.004 2.003 4.951", "Ga 6.011 6.011 4.951", "Ga 2.004 6.011 4.951", "Ga 6.011 2.004 4.951", "As 4.008 2.003 6.367", "As 0.000 6.011 6.368", "As 4.007 6.010 6.368", "As 0.000 2.003 6.367", "Ga 0.000 0.000 7.784", "Ga 4.007 4.007 7.784", "Ga 4.007 0.000 7.784", "Ga 0.000 4.007 7.784", "As 2.004 0.000 9.201", "As 6.011 4.007 9.201", "As 6.011 0.000 9.201", "As 2.004 4.007 9.201", "Ga 2.004 2.003 10.618", "Ga 6.011 6.011 10.618", "Ga 2.003 6.011 10.618", "Ga 6.011 2.004 10.618", "As 4.007 2.004 12.035", "As 0.000 6.011 12.035", "As 4.007 6.011 12.035", "As 0.000 2.004 12.034", "Ga -0.001 0.000 13.451", "Ga 4.007 4.008 13.451", "Ga 4.007 0.000 13.452", "Ga -0.001 4.007 13.451", "As 2.003 0.001 14.868", "As 6.010 4.008 14.868", "As 6.010 0.001 14.868", "As 2.003 4.008 14.868", "Ga 2.003 2.004 16.284", "Ga 6.010 6.012 16.285", "Ga 2.003 6.012 16.285", "Ga 6.010 2.005 16.284", "As 4.006 2.004 17.701", "As -0.001 6.012 17.701", "As 4.006 6.012 17.701", "As -0.001 2.005 17.701", "Ga -0.001 0.001 19.118", "Ga 4.006 4.008 19.118", "Ga 4.006 0.001 19.119", "Ga -0.001 4.008 19.118", "As 2.002 0.001 20.535", "As 6.009 4.008 20.535", "As 6.009 0.001 20.535", "As 2.002 4.008 20.535", "Ga 2.002 2.004 21.952", "Ga 6.009 6.011 21.952", "Ga 2.002 6.012 21.952", "Ga 6.010 2.004 21.952", "As 4.006 2.004 23.368", "As -0.002 6.011 23.368", "As 4.005 6.012 23.368", "As -0.002 2.005 23.368", "Ga -0.001 0.001 24.784", "Ga 4.006 4.008 24.784", "Ga 4.006 0.000 24.786", "Ga -0.001 4.008 24.786", "As 2.001 0.000 26.201", "As 6.008 4.007 26.201", "As 6.011 0.000 26.201", "As 2.004 4.007 26.201", "Ga 2.003 2.003 27.618", "Ga 6.010 6.011 27.618", "Ga 2.003 6.011 27.618", "Ga 6.010 2.003 27.618", "As 4.007 2.003 29.037", "As 0.000 6.011 29.037", "As 4.007 6.011 29.037", "As -0.001 2.003 29.037", "Al 0.000 0.000 30.454", "Al 4.008 4.007 30.453", "Ga 4.007 0.000 30.456", "Ga -0.001 4.007 30.456", "As 2.001 -0.001 31.872", "As 6.009 4.006 31.872", "As 6.013 -0.001 31.872", "As 2.006 4.006 31.872", "Ga 2.004 2.003 33.291", "Ga 6.011 6.010 33.291", "Ga 2.004 6.010 33.291", "Ga 6.011 2.003 33.291", "As 4.008 2.004 34.710", "As 0.000 6.012 34.710", "As 4.008 6.009 34.710", "As 0.000 2.002 34.710", "Al 0.000 0.000 36.127", "Al 4.007 4.007 36.127", "Ga 4.007 0.000 36.127", "Ga 0.000 4.007 36.127", "As 2.003 0.000 37.544", "As 6.010 4.007 37.545", "As 6.013 0.000 37.544", "As 2.006 4.007 37.544", "Ga 2.004 2.004 38.964", "Ga 6.011 6.011 38.964", "Ga 2.004 6.011 38.964", "Ga 6.011 2.003 38.964", "As 4.008 2.005 40.383", "As 0.000 6.013 40.383", "As 4.008 6.010 40.383", "As 0.000 2.002 40.383", "Al 0.000 0.000 41.800", "Al 4.007 4.008 41.800", "Ga 4.007 0.000 41.800", "Ga -0.001 4.007 41.800", "As 2.002 0.001 43.217", "As 6.009 4.008 43.217", "As 6.012 0.001 43.217", "As 2.005 4.008 43.217", "Ga 2.003 2.004 44.636", "Ga 6.010 6.011 44.637", "Ga 2.003 6.012 44.636", "Ga 6.010 2.004 44.636", "As 4.006 2.006 46.056", "As -0.001 6.013 46.056", "As 4.006 6.010 46.055", "As -0.001 2.003 46.055", "Al -0.001 0.000 47.473", "Al 4.006 4.008 47.473", "Ga 4.006 0.001 47.472", "Ga -0.001 4.008 47.472", "As 2.001 0.001 48.890", "As 6.008 4.008 48.890", "As 6.011 0.001 48.890", "As 2.003 4.008 48.890", "Ga 2.002 2.005 50.309", "Ga 6.010 6.012 50.309", "Ga 2.002 6.012 50.309", "Ga 6.010 2.004 50.309", "As 4.006 2.007 51.728", "As -0.001 6.014 51.728", "As 4.006 6.010 51.728", "As -0.001 2.002 51.728", "Al -0.001 0.001 53.147", "Al 4.006 4.008 53.147", "Ga 4.006 0.001 53.144", "Ga -0.001 4.008 53.144", "As 2.003 0.000 54.563", "As 6.010 4.008 54.563", "As 6.010 0.001 54.563", "As 2.003 4.007 54.563", "Ga 2.003 2.004 55.982", "Ga 6.010 6.011 55.982", "Ga 2.003 6.011 55.982", "Ga 6.011 2.004 55.982"], "doped": ["As 3.989 2.020 0.691", "As -0.019 6.027 0.691", "As 3.989 6.024 0.691", "As -0.019 2.017 0.691", "Ga -0.019 0.015 2.116", "Ga 3.989 4.022 2.116", "Ga 3.989 0.015 2.114", "Ga -0.019 4.022 2.114", "As 1.986 0.015 3.540", "As 5.993 4.022 3.540", "As 5.992 0.015 3.540", "As 1.985 4.022 3.540", "Ga 1.985 2.018 4.964", "Ga 5.992 6.026 4.963", "Ga 1.985 6.026 4.963", "Ga 5.992 2.018 4.964", "As 3.989 2.018 6.389", "As -0.019 6.026 6.388", "As 3.989 6.026 6.389", "As -0.018 2.018 6.388", "Ga -0.018 0.014 7.812", "Ga 3.989 4.022 7.813", "Ga 3.989 0.014 7.813", "Ga -0.018 4.022 7.812", "As 1.985 0.014 9.237", "As 5.993 4.022 9.237", "As 5.993 0.014 9.237", "As 1.985 4.022 9.237", "Ga 1.985 2.018 10.661", "Ga 5.993 6.025 10.662", "Ga 1.985 6.025 10.662", "Ga 5.993 2.018 10.661", "As 3.989 2.018 12.084", "As -0.018 6.025 12.089", "As 3.989 6.025 12.086", "As -0.018 2.018 12.086", "Ga -0.018 0.016 13.513", "Ga 3.989 4.021 13.509", "Ga 3.989 0.015 13.509", "Ga -0.018 4.020 13.513", "As 1.987 0.016 14.935", "As 5.991 4.020 14.935", "As 5.991 0.016 14.935", "As 1.987 4.020 14.935", "Ga 1.989 2.018 16.364", "Ga 5.991 6.025 16.357", "Ga 1.987 6.025 16.357", "Ga 5.988 2.018 16.364", "As 3.989 2.018 17.797", "As -0.018 6.025 17.776", "As 3.989 6.025 17.782", "As -0.018 2.018 17.781", "Ga -0.019 0.013 19.203", "Ga 3.989 4.029 19.220", "Ga 3.989 0.006 19.219", "Ga -0.019 4.023 19.204", "As 1.977 0.005 20.633", "As 6.001 4.029 20.634", "As 6.001 0.005 20.633", "As 1.977 4.029 20.633", "Ga 1.983 2.017 22.047", "Ga 6.017 6.025 22.080", "Ga 1.960 6.025 22.080", "Ga 5.993 2.016 22.047", "As 3.988 2.016 23.452", "As -0.019 6.024 23.551", "As 3.989 6.025 23.454", "As -0.019 2.016 23.464", "Ga -0.018 0.062 24.955", "Ga 3.989 4.026 24.876", "Ga 3.989 0.008 24.880", "Ga -0.019 3.970 24.954", "As 2.021 0.069 26.325", "As 5.954 3.962 26.321", "As 5.956 0.068 26.324", "As 2.023 3.962 26.322", "Ga 2.294 2.016 27.881", "Ga 5.958 6.022 27.646", "Ga 2.018 6.021 27.646", "Ga 5.682 2.016 27.880", "C 3.988 2.032 29.041", "As -0.019 6.021 29.025", "As 3.988 6.023 29.080", "As -0.019 2.018 28.978", "Al -0.019 0.042 30.405", "Al 3.988 3.713 30.172", "Ga 3.988 0.324 30.183", "Ga -0.019 3.986 30.412", "As 2.038 0.048 31.731", "As 5.929 3.984 31.727", "As 5.938 0.048 31.731", "As 2.047 3.984 31.727", "Ga 1.980 2.017 33.178", "Ga 5.942 6.022 33.104", "Ga 2.035 6.022 33.104", "Ga 5.996 2.017 33.178", "As 3.988 2.018 34.606", "As -0.019 6.025 34.505", "As 3.988 6.022 34.594", "As -0.019 2.017 34.602", "Al -0.019 -0.011 35.979", "Al 3.988 4.022 36.014", "Ga 3.988 0.012 36.011", "Ga -0.019 4.046 35.980", "As 1.975 0.005 37.426", "As 5.999 4.030 37.427", "As 6.002 0.005 37.426", "As 1.978 4.030 37.427", "Ga 1.976 2.017 38.843", "Ga 5.994 6.025 38.859", "Ga 1.983 6.025 38.859", "Ga 6.000 2.017 38.843", "As 3.988 2.020 40.267", "As -0.019 6.027 40.288", "As 3.989 6.024 40.284", "As -0.019 2.016 40.282", "Al -0.019 0.016 41.708", "Al 3.988 4.018 41.701", "Ga 3.988 0.019 41.700", "Ga -0.019 4.020 41.707", "As 1.985 0.017 43.131", "As 5.989 4.020 43.130", "As 5.992 0.017 43.131", "As 1.988 4.020 43.130", "Ga 1.985 2.018 44.558", "Ga 5.991 6.026 44.555", "Ga 1.986 6.026 44.554", "Ga 5.991 2.018 44.558", "As 3.988 2.021 45.986", "As -0.019 6.028 45.982", "As 3.988 6.024 45.984", "As -0.019 2.017 45.985", "Al -0.019 0.014 47.408", "Al 3.988 4.023 47.409", "Ga 3.988 0.015 47.408", "Ga -0.019 4.023 47.407", "As 1.983 0.015 48.834", "As 5.991 4.023 48.834", "As 5.994 0.015 48.834", "As 1.986 4.023 48.834", "Ga 1.985 2.019 50.260", "Ga 5.992 6.026 50.260", "Ga 1.985 6.026 50.260", "Ga 5.992 2.019 50.260", "As 3.989 2.021 51.687", "As -0.019 6.029 51.688", "As 3.989 6.024 51.688", "As -0.019 2.016 51.688", "Al -0.019 0.015 53.113", "Al 3.989 4.022 53.113", "Ga 3.989 0.015 53.110", "Ga -0.019 4.022 53.111", "As 1.985 0.015 54.538", "As 5.992 4.022 54.538", "As 5.992 0.015 54.538", "As 1.985 4.022 54.538", "Ga 1.985 2.019 55.964", "Ga 5.992 6.026 55.964", "Ga 1.985 6.026 55.964", "Ga 5.992 2.019 55.964"]}, "run_times": ["r²SCAN relaxation in our DFT code, 19 runs (160 atoms): 256 to 870 s each on 16 vCPUs (AMD EPYC).", "search of the dopant's sites with the learned potential PET-MAD (160 atoms): 164 s on 16 vCPUs (AMD EPYC).", "r²SCAN single point in our DFT code, 13 runs (160 atoms): 221 to 547 s each on 32 vCPUs (AMD EPYC).", "HSE06 single point in our DFT code, 10 runs (160 atoms): 145 to 275 s each on 32 vCPUs (AMD EPYC).", "r²SCAN single point in our DFT code, 10 runs (160 atoms): 78 to 160 s each on 16 vCPUs (AMD EPYC).", "r²SCAN relaxation in our DFT code, 4 runs (320 atoms): 217 to 386 s each on 32 vCPUs (AMD EPYC).", "r²SCAN single point in our DFT code, 4 runs (320 atoms): 337 to 814 s each on 60 vCPUs (AMD EPYC, Intel Xeon).", "r²SCAN band edges of a bulk crystal in our DFT code, 4 runs (2 to 8 atoms): 2 to 15 s each on 16 vCPUs (AMD EPYC).", "HSE06 band edges of a bulk crystal in our DFT code, 2 runs (2 to 8 atoms): 8 to 34 s each on 16 vCPUs (AMD EPYC)."]}